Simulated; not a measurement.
{"formula": "BaEuI2Br2", "space_group": "P2/c", "property": "relaxed structure and formation energy", "method": {"name": "r²SCAN+rVV10", "program": "our DFT code"}, "notes": ["A learned potential took the relaxation's first steps, and DFT finished it. No distortion of lower symmetry was looked for, except any that an order of spins or orbitals brings, so the crystal may be unstable against one.", "The values with spin–orbit coupling rest on a further run, with no atom moved and the spins started along c. All the others leave it out. In our tests on six compounds, our DFT code and VASP differed by 0.01 eV per atom on average in the coupling's effect on the formation energy.", "The hull is built from a list of measured and predicted phases of these elements, in the same method. Most of those were relaxed by a learned potential and then loosely by DFT, which in a few left the potential's cell as it was.", "Our list of phases has no other structure of this formula, so none was compared.", "r²SCAN can make the volume of a compound of divalent Eu 5% too small.", "With spin–orbit coupling a gap in r²SCAN+rVV10 is usually too narrow, so it needn't be nearer the real one than the gap without.", "r²SCAN+rVV10 can choose the wrong magnetic order, or give one to a crystal that really has none."], "caution": "Some of these results are doubtful; see the notes after them.", "values": {"formation_energy_eV_per_atom": -2.153, "energy_above_hull_meV_per_atom": 94, "cohesive_energy_eV_per_atom": 3.9, "band_gap_eV": 1.62, "gap_is_direct": true, "least_direct_gap_eV": 1.62, "density_g_per_cm3": 4.8, "volume_Å3_per_atom": 40.53, "magnetic_order": "ferromagnetic", "kind_of_order_is_decided_in_this_method": false, "net_moment_μB_per_formula_unit": 7.0, "formation_energy_with_spin_orbit_eV_per_atom": -2.14, "band_gap_with_spin_orbit_eV": 1.33, "dimensions_of_bonding": 3, "is_polar": false, "nearest_neighbours_Å": {"Eu–Br": 3.03, "Eu–I": 3.15, "Ba–Br": 3.39}, "neighbours": {"Ba": "4 Br (2 at 3.39 and 2 at 3.47 Å) and 4 I (2 at 3.47 and 2 at 3.48 Å)", "Eu": "4 Br (2 at 3.03 and 2 at 3.12 Å) and 2 I at 3.15 Å", "I": "1 Eu at 3.15 Å and 2 Ba at 3.47 and 3.48 Å", "Br": "2 Eu at 3.03 and 3.12 Å and 2 Ba at 3.39 and 3.47 Å"}, "lowest_mixture_of_other_formulas": [{"formula": "BaIBr", "space_group": "Pnma", "share_of_atoms": 0.5, "formation_energy_eV_per_atom": -2.372, "structure_is_from": "the Materials Project"}, {"formula": "EuIBr", "space_group": "Pnma", "share_of_atoms": 0.5, "formation_energy_eV_per_atom": -2.123, "structure_is_from": "the Materials Project"}], "energy_above_that_mixture_meV_per_atom": 94}, "structure": {"cell": {"a": 7.688, "b": 8.022, "c": 7.946, "beta": 97.09}, "sites": [["Ba", "2e", 0, 0.25, 0.25], ["Eu", "2f", 0.5, 0.6602, 0.25], ["I", "4g", 0.2527, 0.055, 0.5846], ["Br", "4g", 0.2481, 0.4541, 0.9914]], "relaxed_in": "r²SCAN+rVV10", "before_relaxation": {"source": "a calculated one, made by putting other elements into a structure from the Materials Project or the Crystallography Open Database and relaxing it with the learned potential PET-OMat", "space_group": "P2/c", "cell": {"a": 7.852, "b": 8.177, "c": 8.064, "beta": 96.65}, "sites": [["Ba", "2e", 0, 0.2455, 0.25], ["Eu", "2f", 0.5, 0.659, 0.25], ["I", "4g", 0.2495, 0.0625, 0.5873], ["Br", "4g", 0.2514, 0.4542, 0.9931]]}}, "notes_on_the_results": {"notes": ["The lowest orders that were compared lie within 1 meV per magnetic atom of each other, so in this method the crystal would order only below about 10 K, if at all, unless other pairs of spins couple more strongly.", "Through its 4 I and 4 Br, Ba shares edges with 4 Ba and 4 Eu, and corners with 4 Eu. Through its 2 I and 4 Br, Eu shares edges with 4 Ba and 2 Eu, and corners with 4 Ba.", "The formation energy is relative to bcc Ba, distorted bcc Eu (antiferromagnetic in r²SCAN+rVV10), solid I₂ and solid Br₂.", "The magnetic order is undecided, since the lowest states are too close to rank with confidence.", "The gap depends on the order: in r²SCAN+rVV10 and on the same k-points, another state, with opposed spins and no net moment, has a gap that is 0.05 eV wider.", "The band gap is direct, at Γ. Both edges of the gap belong to the majority spin. The valence bands are as high at a point near k = (0.25, 0, −0.33), to within 0.01 eV. r²SCAN puts europium's filled 4f states too high, so the real gap may be much wider than r²SCAN's. Here k is in the reciprocal axes of the conventional cell."], "on_the_method": {"known_error": "On compounds with a large volume per atom in our tests, it missed measured formation enthalpies by 0.06 eV per atom and volumes by 1.7% on average. Its competing phases and elements may have used any of our builds. Put on one zero, their energies agreed within 0.13 meV per atom in nine of ten, but about one magnetic run in fifty ended in another state."}}, "run_times": {"relaxation_and_ground_state": ["The learned potential PET-OMat, first guess at the structure, which DFT may not use (12 atoms): 7 s on 4 vCPUs (Intel Xeon).", "Our DFT code, r²SCAN+rVV10 single point, 4 runs (12 atoms, spin-polarised): from 21 s (16 k-points, light settings) to 46 s (3×3×3 k-mesh) on 4 vCPUs (Intel Xeon), summing to 1.9 min.", "Our DFT code, r²SCAN+rVV10 single point, 8 runs (24 atoms, 8 k-points, spin-polarised, light settings): 6 to 16 s each on 16 vCPUs, summing to 89 s.", "Our DFT code, r²SCAN+rVV10 relaxation, 4 runs (spin-polarised): from 12 s (12 atoms, 90 k-points, 2 steps) to 49 s (24 atoms, 48 k-points, 2 steps) on 16 vCPUs, summing to 2.2 min.", "Our DFT code, r²SCAN+rVV10 single point with band energies, 3 runs (12 atoms, spin-polarised): from 7 s (16 k-points, bands at 18 k-points) to 76 s (96 k-points, bands at 88 k-points) on 16 vCPUs, summing to 96 s.", "Our DFT code, r²SCAN+rVV10+SOC single point with band energies, 2 runs (12 atoms, 16 k-points): 18 s (with a search for the band edges over many further k-points) and 51 s (bands at 18 k-points) on 16 vCPUs.", "Together these used 1.9 vCPU-hours."]}}